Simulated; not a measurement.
{"formula": "LuMn2Ge2", "space_group": "I4/mmm", "property": "orbital make-up of the electronic states", "method": {"name": "r²SCAN, with Löwdin's projections of the states", "program": "our DFT code", "known_error": "In our tests on 61 crystals, our DFT code and VASP agreed within 0.05 eV on a centre and 1 point on a share nine times in ten, but another choice of orbitals often changes a share by 10 to 60% of itself, and typically moves a centre by 0.1 eV, or by 0.3 for an early metal's d and 0.7 for a metal's p."}, "notes": ["Our DFT code projects the states on free atoms' orbitals, made orthogonal by Löwdin's method, and our own script averages over energy, so counts and shares are approximate.", "A shell's centre is the mean energy of the middle 80% of its filled states, over all its element's atoms, and its marks are the means around their 10% and 90% points. Its count includes its share of the bonds, so a formally empty shell has one too.", "Energies are from the Fermi level, and states are counted down to −12 eV, or −17 for Lu 5d, Ge 4s and Ge 4p. A shell may have gaps between its marks, so its centre is a mean and needn't be a level. Weight in a distant band can pull a mark far out, and the centre too.", "Densities of states are of both spins, and are converged to about 5%, except beside narrow peaks and in dips. Those at the Fermi level are averaged over about 0.1 eV, so beside a steep edge they take in its tail.", "The rest of the states lies in shells that aren't named, such as most elements' outer s, or in no orbital, as between the atoms. Most metals' empty p shells aren't projected on, so their neighbours' counts and shares take in part of that weight.", "The d shell of Lu is wide enough to take in part of the neighbours' states, so its weight in the filled states and at the Fermi level can be too high.", "r²SCAN puts Lu's filled 4f levels too high, so their centre is too shallow.", "These states are calculated without spin–orbit coupling, which would split Lu 4f.", "The remaining notes are on the crystal's structure and ground state.", "r²SCAN can give a metal moments that are too large, or that the real one lacks, and can choose the wrong order.", "r²SCAN's large moments on Mn made several metals' volumes over 5% too large in our tests."], "caution": "The crystal's structure or ground state is in some doubt; see the notes after the results.", "structure": {"cell": {"a": 3.974, "c": 10.921}, "sites": [["Lu", "2a", 0, 0, 0], ["Mn", "4d", 0, 0.5, 0.25], ["Ge", "4e", 0, 0, 0.3875]], "relaxed_in": "r²SCAN", "starting_structure": "a calculated one from the Materials Project"}, "values": {"filled_shells": {"Lu 5d": {"electrons_per_atom": 2.2, "centre_eV": -2.93, "lower_mark_eV": -9.0, "upper_mark_eV": -0.4}, "Lu 4f": {"electrons_per_atom": 14.0, "centre_eV": -5.3, "lower_mark_eV": -5.3, "upper_mark_eV": -5.3}, "Mn 3d": {"electrons_per_atom": 5.7, "centre_eV": -2.79, "lower_mark_eV": -4.4, "upper_mark_eV": -0.8}, "Ge 4s": {"electrons_per_atom": 1.4, "centre_eV": -9.48, "lower_mark_eV": -11.2, "upper_mark_eV": -5.0}, "Ge 4p": {"electrons_per_atom": 3.3, "centre_eV": -3.51, "lower_mark_eV": -6.4, "upper_mark_eV": -1.2}}, "states_at_the_fermi_level_per_eV_per_atom": 0.62, "mean_states_per_eV_per_atom_in_ranges_from_the_fermi_level": {"−1.5 to 0 eV": 0.53, "−0.3 to 0 eV": 0.59, "0 to 0.3 eV": 0.54, "0 to 1.5 eV": 0.55}, "shares_at_the_fermi_level_percent": {"Mn 3d": 61, "Lu 5d": 16, "Ge 4p": 12, "Ge 4s": 1, "the rest": 10}, "states_at_the_fermi_level_per_eV_per_atom_of_its_element": {"Lu 5d": 0.51, "Lu 4f": 0.003, "Mn 3d": 0.95, "Ge 4s": 0.019, "Ge 4p": 0.18}}, "ground_state": {"method": "r²SCAN", "program": "our DFT code", "energy_above_hull_meV_per_atom": 0, "magnetic_order": "antiferromagnetic"}, "notes_on_the_results": {"notes": ["Within 1.5 eV of the Fermi level the density of states, per eV and atom and averaged over about 0.1 eV, is highest (0.81) at the upper end of that range. Within 1.5 eV of the Fermi level it is lowest (0.23) at +0.45 eV.", "The remaining notes are on the crystal's structure and ground state.", "In its magnetic order, a distortion strains the crystal by up to 0.9% and shifts atoms by up to 0.02 Å, which is averaged out in the structure that is given."]}, "run_times": {"this_property": ["Our DFT code, r²SCAN single point with density of states (10 atoms, 500 k-points, 2,916-point k-mesh for the density of states, spin-polarised): 84 s on 16 vCPUs (AMD EPYC)."]}}